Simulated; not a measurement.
{"subject": "4H-SiC with Sb on 6.25% of the Si sites (3.0×10²¹ cm⁻³)", "series": ["Dopants on 6.25% of the Si sites of 4H-SiC (3.0×10²¹ cm⁻³)", "Sb on Si in 4H-SiC"], "host": {"name": "4H-SiC", "space_group": "P6_3mc", "conventional_vectors_ang": {"a": [1.539, -2.665, 0.0], "b": [-3.078, 0.0, 0.0], "c": [0.0, 0.0, -10.077]}, "about": "Its lattice was relaxed beforehand in our DFT code, with r²SCAN.", "conduction_edge_at": "M", "valence_edge_at": "Γ"}, "cell": {"about": "One neutral dopant in a periodic cell with the undoped lattice, so the dopants form an ordered array, all of them substitutional, with no pairs, clusters or compensating defects. It doesn't show whether so much can be dissolved, or how much of it would be active in a real sample. In particular, one neutral dopant can't form a negative DX centre by taking another's electron.", "formula": "Si15C16Sb", "nearest_dopants_apart_ang": 6.2, "vectors_ang": [[6.156, 0.0, 0.0], [-3.078, 5.331, 0.0], [0.0, 0.0, 10.077]]}, "structure": {"method": "r²SCAN in VASP 6.6.1 (our patched build), on a k-mesh of 4×4×4, shifted off Γ, with our own optimiser. PBEsol first relaxed 12 starts with no symmetry in a cell of 72 atoms: the dopant on each of the 2 distinct sites, and on the best one or two, with its neighbours moved out or in, with a bond broken in either of two ways, and shaken. r²SCAN then relaxed the lowest few there, each with the symmetry that it nearly had, and the best once more with no symmetry and a bond stretched. The lowest, and up to three others that might be lower at this concentration, were then relaxed in this cell. A form with less symmetry is taken only if it's lower by about 0.03 eV. In r²SCAN, a dopant whose valence differs from the replaced atom's began with a moment, and unless one is given lost it, or was lower without it. A hybrid's own relaxation, which wasn't run, might trap a carrier that this leaves free.", "site": "Si 2a, beside 4 C (quasi-cubic)", "point_group": "3m", "keeps_the_site's_symmetry": true, "dopant's_move_ang": 0.03, "bonds_ang": ["C 2.041", "C 2.041", "C 2.041", "C 2.053"], "the_replaced_atom's_bonds_ang": ["C 1.883", "C 1.883", "C 1.883", "C 1.889"], "atoms_near_the_dopant_ang": ["Sb 0.000 0.000 0.000", "C -1.655 0.956 -0.714", "C 1.655 0.956 -0.714", "C 0.000 -1.911 -0.714", "C 0.000 0.000 2.053"], "other_forms": [{"energy_over_it_eV": 0.01, "site": "Si 2b, beside 4 C (hexagonal)", "point_group": "3m", "keeps_the_site's_symmetry": true, "dopant's_move_ang": 0.0, "bonds_ang": ["C 2.039", "C 2.039", "C 2.039", "C 2.063"]}], "notes": ["Another site or form lies close, and the other methods might prefer it."]}, "lattice_strain": {"method": "r²SCAN in VASP 6.6.1 (our patched build): the doped cell's stress, less the undoped cell's and corrected for the plane waves' cutoff and the forces left on its atoms, over the host's stiffness. This is the strain that would free the cell, to first order, averaged over the dopant's orientations. It includes the free carriers' own effect. The bands below are at the undoped lattice, and the gap's further change is the undoped host's under this strain, in r²SCAN.", "known_error": "Against measured lattices, for 17 dopants in Si, Ge, diamond, GaAs, GaSb and two oxides, the median error in the strain over the dopants' density was 0.25 Å³, or 9%, with every sign right, which passed our check. In those oxides, Nb's in SrTiO₃ was 1% too large, and Sn's in In₂O₃ 37% too small. It has no layered host.", "mean_linear_strain_percent": 1.02, "by_axis_percent": {"across c": 1.007, "along c": 1.046}, "linear_strain_over_the_dopants'_density_ang3": 3.37, "gap's_further_change_eV": -0.017}, "bands": {"method": "Each method is a self-consistent run in VASP 6.6.1 (our patched build) on the structure above, with a Gaussian smearing of 0.08 eV and no spin–orbit coupling. Our own script unfolds its orbitals by projecting them on the host's Bloch states. A doped cell's band edge is where most of the weight of the host's edge state has gone, so the dopant's own states may lie in the gap beyond it. Where the dopant splits degenerate states, an edge or valley is the mean of those that fold onto one k-point of the cell. Changes are from the same cell with no dopant, and an edge's own shift is against the mean potential at the cores of the host's atoms beyond the dopant's neighbours. A share on an atom is that of the weight within all the atoms' spheres. Carriers count as free where over half of their orbital (or 35%, if that gives a whole number of them) lies on the host's few states nearest the edge, or nearly all on its nearest dozen, and the edge itself holds some. Two filled orbitals that share one such state evenly count as one. The plane waves reach 430 eV, with the PAW files C_GW, Sb_GW and Si_GW. The undoped host's Fermi surface for that many carriers comes from fine k-meshes of its primitive cell, in the same method, at 0 K, and gives the rigid bands' values. The unfolded band's shift and slope at 4 pairs of k-points then give the values with the dopant, and those with the same carriers in a uniform background in its place. Those points lie away from the array's Bragg planes, on HSE06's surface for the nearest of 0.5, 1, 2 or 3 carriers in the cell. An ordered array also slows an orbital just by mixing in the host's states that it folds nearby, as a random alloy wouldn't. So the slope is divided by that which the same mixture of up to 14 of the nearest would have in the rigid bands. The Fermi level and the edges keep the array's repulsion between those states, except among nearly level ones, whose mean is taken. The optical mass is ne²/ε₀ωp², with ωp unscreened, so a measured plasma edge lies lower by about √ε∞. It has no enhancement by phonons. None of these functionals has the carriers' dynamical screening, which narrows a real doped crystal's gap, and only the hybrid has part of their exchange. The array folds host states near the conduction edge onto each other, and the dopant's self-consistent potential mixes them. The scattering potential is the root-mean-square matrix element between those that first become nearly level, about 0.00 eV from the edge and 1.18 Å⁻¹ apart, times the cell's volume. Where a second band is nearly level at the same wavevector, the mean includes the element with it too, which may be zero by symmetry. In the Born approximation the rate of scattering between them goes as its square. It isn't a mobility, and says nothing of scattering between other states. It's left out where the dopant mixes them strongly with further levels.", "known_error": "The masses missed our check against measured plasma energies: for 10 pairs of host and dopant, HSE06's median error was 32%, and the meta-GGAs' 19 to 34%. In HSE06, Mo in In₂O₃ got no mass, and counts as a miss. P in Ge was within 1%, Sn in In₂O₃ about 10% too light, C in GaAs 45% too heavy, and Nb in SrTiO₃ 65% too light. Two labs' masses for Al in ZnO themselves differ by a factor of 1.8. The rise of the absorption edge, or of the Fermi level over the valence edge, missed our check: for 10 donors in oxides and GaN, HSE06's was always above the measured one, by a median of 0.24 eV, or 82%, and the meta-GGAs' by 0.23 to 0.29 eV. It had the right order in 39 of the 41 pairs of one lab's samples that differ by over 0.05 eV. The gap's narrowing by carriers missed our check: for Si in β-Ga₂O₃ and Zn in GaAs, HSE06 gave only about 12% of that inferred from measurements, and the meta-GGAs about 5%. In our tests on F in ZnO and Al in Si, a cutoff of 620 eV with finer grids moved the meta-GGAs' change of gap, Fermi level and mass by at most 1%. For Al in 54 atoms of Si, a finer k-mesh moved HSE06's by 3%, 1% and under 1%. The array's shape matters. For 147 dopants in two shapes of cell, scaled to one concentration, r²SCAN's change of gap differed by a median of 0.012 eV (28% of it), and for one in ten by over 0.04 eV, or more than its own size. Between two shapes of cell, for 120 donors and acceptors in r²SCAN, the dopant's effect on the Fermi level differed by a median of 0.006 eV (2% of its depth), and for one in ten by over 0.04 eV (9%). Its effect on the mass differed by under 4% of the mass for nine in ten.", "HSE06, a screened hybrid": {"k_mesh": "3×3×3, through Γ", "spin": "It was run without spin.", "outcome": "Each dopant gives 1 free electron to the host's conduction band, or 3.0×10²¹ cm⁻³.", "undoped_gap_eV": 3.137, "gap_change_eV": -0.172, "conduction_edge": {"shift_eV": -0.271, "weight_kept_percent": 97, "on_the_dopant_percent": 17.0, "split_between": [{"shift_eV": -0.319, "weight_percent": 77}, {"shift_eV": -0.154, "weight_percent": 8}, {"shift_eV": -0.047, "weight_percent": 12}]}, "valence_edge": {"shift_eV": -0.099, "weight_kept_percent": 97, "on_the_dopant_percent": 3.1}, "free_electrons": {"with_the_dopant": {"fermi_level_above_the_conduction_edge_eV": 0.54, "fermi_level_above_the_valence_edge_eV": 3.505, "optical_mass_in_electron_masses": 0.493, "unscreened_plasma_energy_eV": 2.91}, "undoped_in_a_uniform_background": {"gap_change_eV": -0.092, "fermi_level_above_the_conduction_edge_eV": 0.561, "optical_mass_in_electron_masses": 0.481, "unscreened_plasma_energy_eV": 2.94}, "undoped_with_rigid_bands": {"fermi_level_above_the_conduction_edge_eV": 0.547, "optical_mass_in_electron_masses": 0.496, "optical_mass_by_axis": {"across c": 0.376, "along c": 1.36}, "unscreened_plasma_energy_eV": 2.9, "states_at_the_fermi_level_per_eV_cm3": 1.1e+22}}, "band_at_the_fermi_surface": {"slope_over_the_undoped_band's": 1.0, "at_each_pair_of_k_points": [1.03, 0.96, 0.99, 1.04], "with_only_the_seven_nearest_put_down_to_the_array": 1.0, "with_the_array's_own_slowing": 1.0, "weight_kept_percent": 94, "on_the_dopant_percent": 19.0, "mostly_in_its_shell": "d", "on_the_replaced_atom_when_undoped_percent": 4.6}, "scattering_potential_for_electrons_eV_ang3": 14.0, "notes": ["The dopant's effect on the Fermi level's depth is uncertain. Against the uniform background it's -0.02 eV by the sampled k-points, but +0.06 eV by the two cells' own k-meshes, of a depth of 0.54 eV."]}, "r²SCAN, a meta-GGA": {"k_mesh": "6×6×6, shifted off Γ", "spin": "It was run without spin.", "outcome": "Each dopant gives 1 free electron to the host's conduction band, or 3.0×10²¹ cm⁻³.", "undoped_gap_eV": 2.605, "gap_change_eV": -0.111, "conduction_edge": {"shift_eV": -0.213, "weight_kept_percent": 97, "on_the_dopant_percent": 17.0, "split_between": [{"shift_eV": -0.247, "weight_percent": 83}, {"shift_eV": 0.015, "weight_percent": 9}]}, "valence_edge": {"shift_eV": -0.102, "weight_kept_percent": 96, "on_the_dopant_percent": 2.7}, "free_electrons": {"with_the_dopant": {"fermi_level_above_the_conduction_edge_eV": 0.525, "fermi_level_above_the_valence_edge_eV": 3.02, "optical_mass_in_electron_masses": 0.52, "unscreened_plasma_energy_eV": 2.83}, "undoped_in_a_uniform_background": {"gap_change_eV": -0.027, "fermi_level_above_the_conduction_edge_eV": 0.546, "optical_mass_in_electron_masses": 0.507, "unscreened_plasma_energy_eV": 2.87}, "undoped_with_rigid_bands": {"fermi_level_above_the_conduction_edge_eV": 0.545, "optical_mass_in_electron_masses": 0.508, "optical_mass_by_axis": {"across c": 0.387, "along c": 1.36}, "unscreened_plasma_energy_eV": 2.86, "states_at_the_fermi_level_per_eV_cm3": 1.1e+22}, "rigid_bands'_change_with_spin_orbit_coupling": {"fermi_level's_depth_eV": 0.0, "optical_mass_percent": 0}}, "band_at_the_fermi_surface": {"slope_over_the_undoped_band's": 0.98, "at_each_pair_of_k_points": [1.01, 0.92, 0.96, 1.02], "with_only_the_seven_nearest_put_down_to_the_array": 0.98, "with_the_array's_own_slowing": 0.98, "weight_kept_percent": 94, "on_the_dopant_percent": 20.0, "mostly_in_its_shell": "d", "on_the_replaced_atom_when_undoped_percent": 4.5}, "scattering_potential_for_electrons_eV_ang3": 12.0, "notes": ["The dopant's effect on the Fermi level's depth is uncertain, as another method's note shows."]}, "TASK, a meta-GGA made for band gaps": {"k_mesh": "6×6×6, shifted off Γ", "spin": "It was run without spin.", "outcome": "Each dopant gives 1 free electron to the host's conduction band, or 3.0×10²¹ cm⁻³.", "undoped_gap_eV": 2.955, "gap_change_eV": -0.165, "conduction_edge": {"shift_eV": -0.269, "weight_kept_percent": 97, "on_the_dopant_percent": 18.0, "split_between": [{"shift_eV": -0.309, "weight_percent": 84}, {"shift_eV": 0.039, "weight_percent": 7}]}, "valence_edge": {"shift_eV": -0.104, "weight_kept_percent": 96, "on_the_dopant_percent": 2.8}, "free_electrons": {"with_the_dopant": {"fermi_level_above_the_conduction_edge_eV": 0.576, "fermi_level_above_the_valence_edge_eV": 3.366, "optical_mass_in_electron_masses": 0.509, "unscreened_plasma_energy_eV": 2.86}, "undoped_in_a_uniform_background": {"gap_change_eV": -0.077, "fermi_level_above_the_conduction_edge_eV": 0.613, "optical_mass_in_electron_masses": 0.488, "unscreened_plasma_energy_eV": 2.92}, "undoped_with_rigid_bands": {"fermi_level_above_the_conduction_edge_eV": 0.608, "optical_mass_in_electron_masses": 0.489, "optical_mass_by_axis": {"across c": 0.375, "along c": 1.25}, "unscreened_plasma_energy_eV": 2.92, "states_at_the_fermi_level_per_eV_cm3": 1.1e+22}}, "band_at_the_fermi_surface": {"slope_over_the_undoped_band's": 0.96, "at_each_pair_of_k_points": [1.01, 0.9, 0.96, 0.98], "with_only_the_seven_nearest_put_down_to_the_array": 0.96, "with_the_array's_own_slowing": 0.97, "weight_kept_percent": 90, "on_the_dopant_percent": 18.0, "mostly_in_its_shell": "d", "on_the_replaced_atom_when_undoped_percent": 4.1}, "scattering_potential_for_electrons_eV_ang3": 15.0, "notes": ["The dopant's effect on the Fermi level's depth is uncertain, as another method's note shows."]}, "LAK, a meta-GGA made for gaps and bonding": {"k_mesh": "6×6×6, shifted off Γ", "spin": "It was run without spin.", "outcome": "Each dopant gives 1 free electron to the host's conduction band, or 3.0×10²¹ cm⁻³.", "undoped_gap_eV": 3.008, "gap_change_eV": -0.175, "conduction_edge": {"shift_eV": -0.27, "weight_kept_percent": 97, "on_the_dopant_percent": 18.0, "split_between": [{"shift_eV": -0.314, "weight_percent": 81}, {"shift_eV": -0.029, "weight_percent": 12}]}, "valence_edge": {"shift_eV": -0.096, "weight_kept_percent": 97, "on_the_dopant_percent": 3.1}, "free_electrons": {"with_the_dopant": {"fermi_level_above_the_conduction_edge_eV": 0.527, "fermi_level_above_the_valence_edge_eV": 3.36, "optical_mass_in_electron_masses": 0.531, "unscreened_plasma_energy_eV": 2.8}, "undoped_in_a_uniform_background": {"gap_change_eV": -0.08, "fermi_level_above_the_conduction_edge_eV": 0.541, "optical_mass_in_electron_masses": 0.516, "unscreened_plasma_energy_eV": 2.84}, "undoped_with_rigid_bands": {"fermi_level_above_the_conduction_edge_eV": 0.533, "optical_mass_in_electron_masses": 0.521, "optical_mass_by_axis": {"across c": 0.397, "along c": 1.38}, "unscreened_plasma_energy_eV": 2.83, "states_at_the_fermi_level_per_eV_cm3": 1.1e+22}}, "band_at_the_fermi_surface": {"slope_over_the_undoped_band's": 0.98, "at_each_pair_of_k_points": [1.02, 0.93, 0.96, 1.02], "with_only_the_seven_nearest_put_down_to_the_array": 0.98, "with_the_array's_own_slowing": 0.98, "weight_kept_percent": 93, "on_the_dopant_percent": 18.0, "mostly_in_its_shell": "d", "on_the_replaced_atom_when_undoped_percent": 4.6}, "scattering_potential_for_electrons_eV_ang3": 15.0, "notes": ["The dopant's effect on the Fermi level's depth is uncertain, as another method's note shows."]}, "agreement": "The methods agree on the number of free carriers. At the undoped lattice the gap narrows in HSE06, r²SCAN, TASK and LAK. Against the rigid bands', the optical mass changes by no more than 8% in HSE06, r²SCAN, TASK and LAK."}, "repeat_in_a_second_code": {"method": "This case was drawn to be run in PBEsol in both VASP and Quantum ESPRESSO 7.5 (PseudoDojo's norm-conserving potentials, at 90 Ry), on the same structure and k-points. That tests the programs and potentials, and not the functional or our unfolding, since both take VASP's weights. Nor are these strains predictions, as the atoms aren't at rest in PBEsol.", "gap_change_eV": {"VASP": -0.082, "Quantum ESPRESSO": -0.085, "difference_percent": -4}, "conduction_band's_slope_over_the_undoped_one's": {"VASP": 0.976, "Quantum ESPRESSO": 0.977, "difference_percent": 0}, "scattering_potential_for_electrons_eV_ang3": {"VASP": 11, "Quantum ESPRESSO": 11, "difference_percent": 0}, "linear_strain_over_the_dopants'_density_ang3": {"VASP": 3.25, "Quantum ESPRESSO": 3.23, "difference_percent": -1}}, "run_times": ["PBEsol bands of the doped cell in Quantum ESPRESSO (32 atoms): 306 s on 32 vCPUs (Intel Xeon).", "PBEsol bands of the undoped cell in Quantum ESPRESSO (32 atoms): 86 s on 32 vCPUs (Intel Xeon)."]}